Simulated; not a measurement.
{"material": "I4₁md TaAs(001) on Cmc2₁ WP₂(010)", "family": "joints between two conductors", "design": {"substrate": "WP2", "film": "TaAs", "fit": 1}, "method": "One abrupt interface between two stoichiometric slabs in vacuum, at 0 K, with the film strained to the substrate. Indices are on the axes of each space group's standard setting. Each crystal was relaxed beforehand in r²SCAN+rVV10 in VASP. The learned potential PET-MAD ranked its faces and endings, and with D3 chose the arrangement, and but for magnetic metals and some other magnets set the film's thinning and inner displacements and each slab's far face, which DFT holds as they are. On earlier builds of our DFT code (PAW, 480 eV, dipole correction), r²SCAN+rVV10 first relaxed up to 6 Å on each side of the interface, and the same atoms of each slab alone, for up to three pairs of endings. The reported pair is the one that then had the highest work of separation less the cost of its two cuts, which is the potential's less what the bare slabs gain in DFT. The (001) of TaAs is cut with its metal outermost. Wherever its bare slab's outer plane isn't yet wholly of As, the method starts that slab again with its outer bilayer slid and turned over, so that each Ta lies over an atom of As in the next bilayer, and each As over one of Ta. The film is then joined to the substrate again. PET-MAD, with D3, tries 48 placings of the two relaxed slabs as rigid bodies, and r²SCAN+rVV10 relaxes the best. That cell ends 0.58 J/m² above the first, so the first is reported. In the reported joined cell, TaAs's outer plane is still wholly of Ta. The other bare slab is the search's own, and may not be its lowest.", "check_against_measurements": {"summary": "The works were compared with published values for 30 pairs. The 6 pairs of solid elements, whose values rest on estimated surface energies, were 0.27 J/m² off (root mean square), but the 24 of a metal on a carbide, nitride or boride, mostly measured as liquid drops and then raised by 28% (the median by which the solid metals' calculated surface energies exceed their liquids' measured surface tensions), were 1.3 J/m² too high on average, and their differences hardly beat predicting none (1.15 against 1.26 J/m²). The work functions of 41 faces, nearly all of elements, were 0.31 eV off, and 0.11 eV too low on average. Works between other compounds, and the distance, are unchecked. About a fifth of the library was added after this comparison: most of its magnets, ordered alloys and semimetals, every crystal of over 24 atoms, and those with Pr, Nd or a noble gas.", "properties": {"work of separation": {"bar": "missed, with an error in a change of 1.18 J/m², against a bar of 0.45 and 1.44 for predicting no change", "least_change_taken_as_resolved": "1.45 J/m²"}, "contact potential": {"bar": "missed, with an error in a change of 0.41 eV, against a bar of 0.30 and 0.82 for predicting no change", "least_change_taken_as_resolved": "0.45 eV"}}}, "warnings": ["Nothing tests how far the two crystals would react in time, or whether this interface could be grown. Other faces, endings or oxygen contents can give very different values."], "caution": "Some of these results are doubtful; see the notes after them.", "substrate": {"formula": "WP2", "space_group": "Cmc2_1", "lattice_lengths_A": [3.172, 11.144, 4.972], "face": "(010)", "cells_in_the_ending": 1, "outer_planes_before_relaxing": "P, WP at 1.3 Å", "on_the_relaxed_bare_face": "each element's outermost atom lies at a depth of 0.0 Å for P and 1.4 Å for W", "bare_work_function_eV": 5.05}, "film": {"formula": "TaAs", "space_group": "I4_1md", "lattice_lengths_A": [3.437, 3.437, 11.67], "face": "(001)", "cells_in_the_ending": 1, "outer_planes_before_relaxing": "Ta, As at 1.0 Å, Ta at 2.9 Å", "on_the_relaxed_bare_face": "each element's outermost atom lies at a depth of 0.0 Å for As and 1.1 Å for Ta", "note": "The lattice lengths are the unstrained crystal's, and the bare levels the strained film's.", "bare_work_function_eV": 4.33}, "fit": "4 cells of TaAs(001) on 3 of WP₂(010), with [1-10] along [001], in 47.3 Å² and 86 atoms; the film is strained by +2.3% and −2.1% in the plane and +0.2% along its normal", "values": {"work_of_separation_J_per_m2": 1.38, "shortest_distance_across_A": 2.41, "contact_potential_eV": -0.72}, "standard_errors": {}, "definitions": {"work_of_separation_J_per_m2": "The energy to part the interface into two relaxed slabs, with the film still strained.", "shortest_distance_across_A": "The shortest distance between an atom of the substrate and one of the film.", "contact_potential_eV": "The film's work function less the substrate's, on the bare faces that join."}, "search": ["the learned potential PET-MAD, with D3's dispersion, relaxed 32 placings, and has a work of separation of 3.82 J/m² for this one, against its own bare slabs", "WP₂ ends, before relaxing and in one cell of its face, in P, WP at 1.3 Å", "TaAs ends, before relaxing and in one cell of its face, in Ta, As at 1.0 Å, Ta at 2.9 Å"], "other_endings": [], "bonding": "shortest distance across 2.41 Å (Ta–P, the film's atom first); contacts within 1.17 times their covalent radii and 0.7 Å of both atoms' shortest: Ta–P 16.9 per nm² at 2.41–3.11 Å, Ta–W 2.1 per nm² at 3.07 Å", "structure": {"cell_A": [[0.0, 4.972, 0.0], [-9.515, 0.0, 0.0], [0.0, 0.0, 40.32]], "symbols": "P W P P W P P W P P W P P W P P W P P W P P W P P W P P W P P W P P W P P W P P W P P W P P W P P W P P W P As Ta As Ta As Ta As Ta As Ta As Ta As Ta As Ta As Ta As Ta As Ta As Ta As Ta As Ta As Ta As Ta", "substrate_atoms": 54, "positions_from_the_learned_potential_A": [[-4.75, 3.79, 6.62], [-6.34, 2.5, 8.03], [-4.75, 0.56, 7.99], [-4.75, 3.08, 9.76], [-3.17, 4.97, 9.93], [-4.76, 1.46, 11.16], [-3.17, 3.98, 12.25], [-4.76, 2.48, 13.45], [-3.17, 0.58, 13.72], [-3.17, 3.07, 15.27], [-4.76, 4.97, 15.53], [-3.17, 1.49, 16.73], [-4.73, 3.94, 17.8], [-6.35, 2.48, 19.0], [-4.71, 0.6, 19.2], [-4.74, 3.14, 20.85], [-3.19, 4.95, 21.08], [-5.07, 1.5, 22.16], [-1.58, 3.79, 6.62], [-3.17, 2.5, 8.03], [-1.58, 0.56, 7.99], [-1.58, 3.08, 9.76], [-9.51, 4.97, 9.93], [-1.58, 1.46, 11.16], [-0.0, 3.98, 12.25], [-1.59, 2.48, 13.45], [-0.0, 0.58, 13.72], [-0.0, 3.07, 15.27], [-1.59, 4.97, 15.53], [-0.0, 1.49, 16.73], [-1.59, 3.97, 17.85], [-3.14, 2.49, 19.07], [-1.59, 0.58, 19.31], [-1.59, 3.11, 21.03], [-9.5, 4.96, 21.07], [-1.61, 1.21, 22.45], [-7.93, 3.79, 6.62], [-9.51, 2.5, 8.03], [-7.93, 0.56, 7.99], [-7.92, 3.08, 9.76], [-6.34, 4.97, 9.93], [-7.93, 1.46, 11.16], [-6.34, 3.98, 12.25], [-7.93, 2.48, 13.45], [-6.34, 0.58, 13.72], [-6.34, 3.07, 15.27], [-7.93, 4.97, 15.53], [-6.34, 1.49, 16.73], [-7.96, 3.94, 17.8], [-0.04, 2.48, 19.07], [-7.98, 0.6, 19.19], [-7.95, 3.14, 20.84], [-6.34, 4.96, 20.84], [-7.66, 1.48, 22.14], [-0.44, 4.36, 33.7], [-0.44, 1.87, 32.73], [-1.63, 3.12, 30.73], [-1.63, 0.63, 29.75], [-2.82, 4.38, 27.82], [-2.83, 1.92, 26.88], [-1.6, 0.7, 25.08], [-1.63, 3.29, 23.77], [-5.2, 4.36, 33.7], [-5.2, 1.87, 32.73], [-6.38, 3.12, 30.73], [-6.38, 0.63, 29.75], [-7.56, 4.35, 27.8], [-7.58, 1.87, 26.8], [-6.39, 0.56, 24.87], [-6.37, 3.04, 23.92], [-2.82, 1.87, 33.7], [-2.82, 4.36, 32.73], [-4.01, 0.63, 30.73], [-4.01, 3.12, 29.75], [-5.22, 1.88, 27.8], [-5.18, 4.36, 26.83], [-3.98, 3.12, 24.86], [-3.9, 0.62, 24.04], [-7.58, 1.87, 33.7], [-7.58, 4.36, 32.73], [-8.76, 0.63, 30.73], [-8.76, 3.12, 29.75], [-0.43, 1.87, 27.82], [-0.42, 4.33, 26.88], [-8.79, 3.13, 24.84], [-8.89, 0.62, 23.99]], "relaxed_positions_A": [[-4.75, 3.79, 6.62], [-6.34, 2.5, 8.03], [-4.75, 0.56, 7.99], [-4.75, 3.08, 9.76], [-3.17, 4.97, 9.93], [-4.76, 1.46, 11.16], [-3.17, 3.98, 12.25], [-4.76, 2.48, 13.45], [-3.17, 0.58, 13.72], [-3.17, 3.07, 15.27], [-4.76, 4.97, 15.53], [-3.17, 1.49, 16.73], [-4.75, 3.95, 17.81], [-6.34, 2.47, 19.04], [-4.73, 0.58, 19.24], [-4.7, 3.1, 20.87], [-3.19, 4.98, 21.11], [-5.05, 1.49, 22.2], [-1.58, 3.79, 6.62], [-3.17, 2.5, 8.03], [-1.58, 0.56, 7.99], [-1.58, 3.08, 9.76], [-9.51, 4.97, 9.93], [-1.58, 1.46, 11.16], [0.0, 3.98, 12.25], [-1.59, 2.48, 13.45], [0.0, 0.58, 13.72], [0.0, 3.07, 15.27], [-1.59, 4.97, 15.53], [0.0, 1.49, 16.73], [-1.59, 3.98, 17.84], [-3.16, 2.48, 19.04], [-1.59, 0.58, 19.32], [-1.59, 3.11, 20.95], [-9.5, 4.99, 21.11], [-1.58, 1.42, 22.35], [-7.93, 3.79, 6.62], [-9.51, 2.5, 8.03], [-7.93, 0.56, 7.99], [-7.92, 3.08, 9.76], [-6.34, 4.97, 9.93], [-7.93, 1.46, 11.16], [-6.34, 3.98, 12.25], [-7.93, 2.48, 13.45], [-6.34, 0.58, 13.72], [-6.34, 3.07, 15.27], [-7.93, 4.97, 15.53], [-6.34, 1.49, 16.73], [-7.94, 3.95, 17.81], [-0.01, 2.48, 19.04], [-7.97, 0.58, 19.23], [-7.98, 3.11, 20.86], [-6.35, 4.92, 20.93], [-7.64, 1.49, 22.19], [-0.44, 4.28, 33.84], [-0.44, 1.8, 32.88], [-1.62, 3.04, 30.88], [-1.62, 0.56, 29.89], [-2.81, 4.3, 27.95], [-2.82, 1.83, 27.0], [-1.6, 0.62, 25.12], [-1.62, 3.14, 24.06], [-5.2, 4.28, 33.84], [-5.2, 1.8, 32.88], [-6.38, 3.04, 30.88], [-6.38, 0.56, 29.89], [-7.56, 4.28, 27.93], [-7.57, 1.79, 26.93], [-6.37, 0.5, 24.99], [-6.36, 3.02, 23.98], [-2.82, 1.8, 33.84], [-2.82, 4.28, 32.88], [-4.0, 0.56, 30.88], [-4.0, 3.04, 29.89], [-5.21, 1.8, 27.94], [-5.19, 4.28, 26.96], [-4.01, 3.04, 25.0], [-3.92, 0.52, 24.1], [-7.58, 1.8, 33.84], [-7.57, 4.28, 32.88], [-8.76, 0.56, 30.88], [-8.76, 3.04, 29.89], [-0.42, 1.79, 27.95], [-0.43, 4.26, 26.99], [-8.75, 3.05, 24.97], [-8.83, 0.52, 24.06]], "largest_force_eV_per_A": 0.055}, "notes_on_the_results": {"warnings": ["TaAs has few states at its Fermi level, which its faces, strain or doping can therefore move, and it's calculated without spin–orbit coupling.", "Alone, the slab of TaAs has rearranged, moving an atom of Ta by 2.1 Å. Its bare levels are that slab's, and the work is measured against it.", "The new slab is one more start, and not a search of the face's reconstructions, and the second joined cell is one more placing. A lower joined cell would have a higher work, and could have another line-up and dipole. The comparison with measurements had each search's own bare slabs and joined cell, so it doesn't test a work that is found this way."]}, "run_times": ["structure search with the learned potential PET-MAD and D3 (86 atoms): 101 s on 16 vCPUs (AMD EPYC).", "r²SCAN+rVV10 relaxation of a slab in our DFT code, 3 runs (32 to 86 atoms): 85 to 285 s each on 16 vCPUs (Intel Xeon).", "r²SCAN+rVV10 single point of a slab in our DFT code (86 atoms): 166 s on 60 vCPUs (Intel Xeon).", "r²SCAN+rVV10 single point of a slab in our DFT code, 2 runs (32 to 54 atoms): 128 to 176 s each on 16 vCPUs (Intel Xeon).", "r²SCAN+rVV10 single point of a slab in our DFT code, 3 runs (54 to 86 atoms): 198 to 284 s each on 16 vCPUs (AMD EPYC, Intel Xeon).", "r²SCAN+rVV10 single point of a slab in our DFT code, 2 runs (32 atoms): 123 to 279 s each on 8 vCPUs (AMD EPYC, Intel Xeon).", "r²SCAN+rVV10 relaxation of a slab in our DFT code (32 atoms): 61 s on 8 vCPUs (AMD EPYC).", "search of a film's placings with the learned potential PET-MAD and D3 (86 atoms): 44 s on 16 vCPUs (Intel Xeon).", "r²SCAN+rVV10 relaxation of a slab in our DFT code (86 atoms): 123 s on 16 vCPUs (AMD EPYC)."]}